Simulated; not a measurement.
{"material": "amorphous SiO₂/largely crystalline HfO₂ with an oxide layer of 50% Ag and 50% Tl", "family": "dipole layers between amorphous silica and largely crystalline hafnia", "design": {"dopant": "Ag", "codopant": "Tl", "share": 50}, "added_cations_1e14_per_cm2": {"Ag": 3.63, "Tl": 3.63}, "method": "Learned potentials made this structure. NEP89 quenched the two films, and PET-MAD relaxed them, and then, with every mass set to 25 u, melted the middle of the stack at 5000 K, held it at 3200 K for 4.5 ps, cooled it to 1400 K in 9 ps and then to 100 K, and relaxed it. r²SCAN at 500 eV (PAW, Γ point, dipole correction) then relaxed it for up to 12 steps, towards 0.12 eV/Å. Atoms tagged 0 stayed where the potentials put them, and those tagged 2 moved as one body. The undoped stacks' and crystalline oxides' values were calculated beforehand in the DFT code, with the same PAW files. A threshold shift is the vacuum step of a blank, which is the same stack with a layer of HfO₂, less this stack's.", "check_against_measurements": "This method missed its check: for six elements, differences between mean shifts were 0.32 V off, where 0.25 was allowed and predicting no change gives 0.44. That supports a large change's direction, and not its size. The other quantities are unchecked. No measured shift was compared for Ag. No measured shift was compared for Tl.", "limits": "There is no silicon channel, gate metal or fixed charge, and the layer was put at the interface by hand. The potentials have no explicit long-range electrostatics. PET-MAD's energies favour large dipoles more than r²SCAN's do, so it probably exaggerates differences between layers. The slab's free faces can set its gap. The melt's height is fixed by an assumed volume for each oxide, which the added thickness mostly repeats.", "note": "This is one small glass. Its step scatters from glass to glass by 0.6 to 1.2 V, depending on the layer, so only the mean of many is a prediction. A state's shares are as the DFT code divides it among the atoms, and another division would give other shares.", "zero_of_the_shifts": "The blank only adds HfO₂ to HfO₂, which should shift nothing, yet its vacuum step lies 0.26 ± 0.05 V from that of the stack with no layer, for an unknown cause. So the zero of these shifts is unsure by about that much, and those from the blank were mostly more negative than the measured ones.", "threshold_shift_of_all_cells_V": {"mean": -0.949, "standard_error": 0.081, "cells": 123, "mean_from_the_stack_with_no_layer": -0.672}, "r2SCAN": {"vacuum_step_hafnia_less_silica_eV": 0.833, "slab_gap_eV": 2.003, "highest_filled_state_shares": {"O": 0.39, "Si": 0.0, "Hf": 0.03, "Tl": 0.0, "Ag": 0.58}, "lowest_empty_state_shares": {"O": 0.4, "Si": 0.06, "Hf": 0.01, "Tl": 0.13, "Ag": 0.4}, "threshold_shift_V": -2.46, "largest_force_left_eV_per_angstrom": 0.094, "dopants": {"Ag": {"effective_coordination_number": 3.13, "oxygen_bond_angstrom": 2.258, "share_of_its_oxygens_on_Si": 0.46, "share_of_its_oxygens_on_Hf": 0.69}, "Tl": {"effective_coordination_number": 3.22, "oxygen_bond_angstrom": 2.652, "share_of_its_oxygens_on_Si": 0.64, "share_of_its_oxygens_on_Hf": 0.43}}, "Si_O_Si_bridges": 43, "oxygens_on_one_Si": 10, "O_O_bonds": 0}, "structure_from_the_learned_potentials": {"cell_angstrom": [10.5, 10.5, 29.0], "elements": "O O O Si O Si Si Si O O O O O O Si O Si Si O O O O O O Si O Si O O Si Si Si O Si O O O Si Si O O O O O O O O Si O O O Si O Si O O O O O O Si O Si O Si O Si O Si O Si O O O O O O O Hf O O O O O O Hf Hf Hf O Hf O Hf O O Hf O O O O O O O O O O Hf O O Hf O O O O Hf O Hf Hf O O O O Hf O Hf O O Hf O O O Hf Hf O O Hf Hf Hf Hf O Hf Hf O O Hf Tl Ag O Ag O Tl Ag O Tl O Tl Ag", "tags": "101000111111111001111000110001010101111100111011101011100000001001110000112112112122122211111222121211211222112211112222212112211111212222212221111111111111", "positions_angstrom": [[5.697, 7.682, 11.746], [4.009, 0.845, 5.854], [6.483, 8.083, 14.309], [4.506, 9.771, 5.968], [3.148, 3.468, 6.321], [2.521, 4.906, 6.917], [3.41, 4.907, 9.862], [9.118, 2.971, 9.314], [5.33, 9.938, 12.666], [9.393, 5.888, 11.115], [6.595, 1.428, 11.832], [2.741, 5.349, 18.207], [1.924, 4.674, 10.484], [8.005, 6.515, 13.098], [5.636, 0.245, 11.271], [4.399, 2.02, 8.214], [7.486, 9.611, 6.16], [3.883, 2.163, 9.761], [3.995, 7.903, 13.83], [2.285, 2.16, 9.964], [8.665, 7.484, 15.655], [7.993, 0.663, 6.019], [10.472, 0.589, 6.403], [8.596, 8.468, 5.746], [5.374, 8.386, 13.15], [6.82, 5.733, 10.683], [9.773, 7.464, 6.301], [3.448, 8.718, 5.257], [9.188, 4.302, 8.431], [3.248, 7.833, 15.304], [3.411, 1.947, 6.916], [7.954, 5.515, 11.833], [0.634, 7.739, 5.412], [1.366, 3.148, 10.865], [2.069, 1.305, 7.574], [1.868, 8.634, 15.092], [0.073, 7.705, 12.704], [7.553, 6.85, 14.64], [10.134, 7.357, 11.241], [9.048, 1.787, 12.572], [2.666, 6.396, 6.209], [0.243, 10.16, 8.799], [9.225, 8.565, 10.392], [4.373, 3.643, 10.226], [1.482, 3.026, 12.442], [9.349, 5.873, 6.229], [6.023, 9.822, 9.963], [3.935, 5.53, 17.132], [0.858, 7.611, 10.125], [8.902, 1.745, 8.297], [6.964, 5.451, 15.169], [9.834, 4.478, 6.942], [4.107, 6.161, 10.574], [7.829, 2.49, 11.828], [10.408, 2.889, 10.25], [1.863, 9.152, 7.097], [10.144, 7.732, 7.878], [6.03, 9.548, 5.387], [9.42, 3.087, 6.137], [0.948, 4.583, 7.091], [9.185, 1.55, 6.697], [3.348, 5.159, 8.275], [5.601, 6.765, 10.43], [7.209, 9.273, 7.723], [2.166, 7.961, 5.983], [7.731, 4.019, 12.491], [10.418, 8.602, 9.195], [7.844, 2.927, 10.264], [1.078, 0.036, 7.459], [4.611, 9.432, 7.566], [5.838, 8.989, 8.521], [5.655, 7.423, 8.909], [0.27, 7.906, 20.086], [3.174, 10.066, 18.655], [1.582, 4.387, 23.69], [5.662, 4.374, 20.027], [8.91, 10.013, 17.5], [4.021, 0.878, 23.74], [9.44, 7.97, 17.506], [5.095, 6.482, 17.849], [1.618, 2.64, 21.734], [0.312, 3.121, 17.676], [1.581, 0.887, 23.687], [6.834, 7.881, 23.691], [2.799, 7.802, 19.571], [5.459, 4.381, 22.217], [0.211, 4.383, 22.215], [8.127, 6.13, 23.315], [8.697, 2.293, 18.781], [6.92, 2.804, 19.672], [0.38, 0.522, 15.538], [1.479, 6.275, 19.489], [5.718, 9.895, 18.059], [4.024, 4.38, 23.741], [5.459, 0.879, 22.218], [9.272, 0.882, 23.743], [0.492, 0.794, 20.214], [1.62, 9.631, 21.733], [5.688, 1.201, 20.057], [9.275, 4.382, 23.74], [10.406, 6.132, 18.06], [5.645, 7.724, 20.099], [9.59, 2.634, 21.925], [3.857, 8.69, 16.528], [0.88, 8.737, 17.683], [8.125, 9.629, 23.316], [9.595, 9.635, 21.927], [4.342, 2.629, 21.927], [4.513, 8.374, 18.559], [3.221, 2.365, 19.096], [6.869, 6.132, 21.732], [9.593, 6.132, 21.921], [8.059, 7.421, 18.759], [1.359, 2.436, 19.39], [7.55, 4.856, 17.815], [9.469, 4.385, 18.578], [8.124, 2.632, 23.318], [4.344, 9.628, 21.925], [6.87, 9.626, 21.734], [6.834, 4.384, 23.688], [1.583, 7.88, 23.684], [6.723, 3.854, 16.407], [1.62, 6.128, 21.728], [9.682, 1.373, 17.152], [0.567, 4.358, 19.996], [4.344, 6.129, 21.925], [0.208, 0.885, 22.217], [6.107, 2.381, 17.738], [1.042, 0.771, 17.972], [8.254, 4.563, 20.134], [1.399, 9.538, 19.545], [2.07, 10.146, 16.568], [9.275, 7.88, 23.737], [3.576, 1.002, 16.392], [0.211, 7.881, 22.212], [5.462, 7.879, 22.218], [2.875, 6.129, 23.313], [2.874, 2.631, 23.316], [4.024, 7.879, 23.741], [6.771, 6.067, 19.575], [2.875, 9.628, 23.315], [6.867, 2.63, 21.735], [6.831, 0.88, 23.688], [4.56, 1.14, 18.276], [9.748, 3.964, 14.418], [7.62, 9.813, 19.585], [8.365, 2.643, 15.994], [0.865, 1.564, 13.789], [4.318, 1.0, 10.766], [1.934, 5.92, 13.038], [9.29, 10.379, 11.69], [3.265, 6.281, 15.784], [3.709, 2.594, 14.604], [4.679, 4.235, 16.501], [6.755, 10.377, 15.895], [10.271, 9.307, 14.146]]}, "structure_after_r2SCAN": {"cell_angstrom": [10.5, 10.5, 29.0], "elements": "O O O Si O Si Si Si O O O O O O Si O Si Si O O O O O O Si O Si O O Si Si Si O Si O O O Si Si O O O O O O O O Si O O O Si O Si O O O O O O Si O Si O Si O Si O Si O Si O O O O O O O Hf O O O O O O Hf Hf Hf O Hf O Hf O O Hf O O O O O O O O O O Hf O O Hf O O O O Hf O Hf Hf O O O O Hf O Hf O O Hf O O O Hf Hf O O Hf Hf Hf Hf O Hf Hf O O Hf Tl Ag O Ag O Tl Ag O Tl O Tl Ag", "tags": "101000111111111001111000110001010101111100111011101011100000001001110000112112112122122211111222121211211222112211112222212112211111212222212221111111111111", "positions_angstrom": [[5.527, 7.76, 11.703], [4.009, 0.845, 5.854], [6.255, 8.199, 14.221], [4.506, 9.771, 5.968], [3.148, 3.468, 6.321], [2.521, 4.906, 6.917], [3.348, 4.908, 9.866], [9.062, 2.982, 9.318], [5.224, 10.048, 12.592], [9.352, 5.887, 11.101], [6.353, 1.606, 11.712], [2.226, 5.649, 18.013], [1.84, 4.704, 10.434], [7.903, 6.643, 13.02], [5.519, 0.319, 11.196], [4.399, 2.02, 8.214], [7.486, 9.611, 6.16], [3.788, 2.17, 9.73], [3.733, 8.128, 13.709], [2.185, 2.226, 9.876], [8.426, 7.65, 15.534], [7.993, 0.663, 6.019], [10.472, 0.589, 6.403], [8.596, 8.468, 5.746], [5.161, 8.506, 13.072], [6.758, 5.782, 10.692], [9.773, 7.464, 6.301], [3.448, 8.718, 5.257], [9.188, 4.302, 8.431], [2.849, 8.199, 15.107], [3.411, 1.947, 6.916], [7.905, 5.562, 11.824], [0.634, 7.739, 5.412], [1.295, 3.185, 10.837], [2.069, 1.305, 7.574], [1.553, 9.092, 14.781], [0.044, 7.682, 12.705], [7.337, 6.998, 14.522], [10.123, 7.338, 11.239], [8.84, 1.705, 12.445], [2.666, 6.396, 6.209], [0.243, 10.16, 8.799], [9.196, 8.528, 10.359], [4.284, 3.628, 10.25], [1.466, 3.033, 12.405], [9.349, 5.873, 6.229], [6.002, 9.877, 9.927], [3.417, 5.852, 16.934], [0.85, 7.618, 10.123], [8.902, 1.745, 8.297], [6.685, 5.618, 14.99], [9.834, 4.478, 6.942], [4.051, 6.16, 10.559], [7.682, 2.552, 11.763], [10.31, 2.903, 10.305], [1.863, 9.152, 7.097], [10.144, 7.732, 7.878], [6.03, 9.548, 5.387], [9.42, 3.087, 6.137], [0.948, 4.583, 7.091], [9.185, 1.55, 6.697], [3.348, 5.159, 8.275], [5.531, 6.789, 10.433], [7.209, 9.273, 7.723], [2.166, 7.961, 5.983], [7.687, 4.062, 12.458], [10.412, 8.6, 9.2], [7.74, 2.984, 10.193], [1.078, 0.036, 7.459], [4.611, 9.432, 7.566], [5.838, 8.989, 8.521], [5.655, 7.423, 8.909], [-0.299, 8.228, 19.831], [2.64, 10.38, 18.466], [1.007, 4.708, 23.499], [5.093, 4.68, 19.822], [8.388, 10.256, 17.399], [3.446, 1.198, 23.549], [9.003, 8.226, 17.428], [4.561, 6.806, 17.657], [1.042, 2.961, 21.542], [-0.255, 3.43, 17.481], [1.006, 1.208, 23.495], [6.258, 8.202, 23.5], [2.257, 8.125, 19.418], [4.883, 4.702, 22.026], [-0.365, 4.704, 22.023], [7.552, 6.451, 23.123], [8.166, 2.589, 18.633], [6.371, 3.124, 19.497], [-0.192, 0.737, 15.401], [0.972, 6.58, 19.314], [5.193, 10.207, 17.935], [3.448, 4.7, 23.55], [4.883, 1.2, 22.026], [8.696, 1.203, 23.551], [-0.07, 1.11, 20.019], [1.044, 9.952, 21.541], [5.112, 1.532, 19.886], [8.699, 4.702, 23.549], [9.924, 6.393, 17.885], [5.105, 8.035, 19.911], [9.015, 2.955, 21.733], [3.419, 9.025, 16.357], [0.432, 9.028, 17.461], [7.55, 9.95, 23.125], [9.02, 9.956, 21.736], [3.766, 2.95, 21.736], [3.97, 8.686, 18.394], [2.66, 2.68, 18.932], [6.293, 6.453, 21.54], [9.018, 6.453, 21.73], [7.53, 7.625, 18.545], [0.81, 2.758, 19.228], [6.977, 5.064, 17.661], [8.912, 4.689, 18.437], [7.548, 2.952, 23.126], [3.768, 9.949, 21.733], [6.294, 9.947, 21.542], [6.258, 4.704, 23.496], [1.008, 8.201, 23.493], [6.203, 4.084, 16.222], [1.044, 6.449, 21.537], [9.143, 1.616, 17.04], [0.017, 4.672, 19.817], [3.768, 6.45, 21.733], [-0.368, 1.206, 22.026], [5.558, 2.658, 17.552], [0.522, 1.081, 17.796], [7.693, 4.858, 19.982], [0.868, 9.866, 19.365], [1.57, 10.472, 16.384], [8.7, 8.201, 23.546], [3.071, 1.322, 16.217], [-0.365, 8.202, 22.021], [4.886, 8.2, 22.026], [2.299, 6.45, 23.122], [2.298, 2.952, 23.124], [3.448, 8.2, 23.55], [6.203, 6.368, 19.401], [2.3, 9.949, 23.124], [6.292, 2.951, 21.543], [6.255, 1.201, 23.496], [4.014, 1.454, 18.141], [9.572, 4.235, 14.772], [7.138, 10.104, 19.454], [7.869, 2.871, 15.84], [0.467, 1.761, 13.72], [4.138, 0.929, 10.662], [1.846, 5.841, 13.125], [9.011, 10.345, 11.539], [2.713, 6.654, 15.617], [3.554, 2.611, 14.334], [4.18, 4.596, 16.242], [6.233, 10.607, 15.829], [9.865, 9.359, 14.03]]}, "run_times": ["melt and quench of 2 cells with the learned potential PET-MAD, 64 runs (156 atoms): 1,989 to 6,281 s each on 4 vCPUs (AMD EPYC, Intel Xeon).", "r²SCAN relaxation, 124 runs (156 atoms): 122 to 889 s each on 16 vCPUs (AMD EPYC, Intel Xeon).", "HSE06 single point, 4 runs (156 atoms): 450 to 810 s each on 16 vCPUs (AMD EPYC, Intel Xeon)."]}